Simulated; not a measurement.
{"formula": "K2NiNp3O12", "space_group": "C2/m", "property": "band gap", "method": {"name": "HSE06, without phonons or spin–orbit coupling", "program": "dft", "known_error": "We have no test on such magnets, and in our tests on four magnetic dioxides of actinides HSE06 missed the measured gap by 0.3 eV on average."}, "notes": ["The least direct gap is taken within one spin.", "Excitations within a partly filled d shell can absorb light far below this gap.", "HSE06 with spin–orbit coupling isn't set up here for magnets.", "Spin–orbit coupling, which is left out, splits a partly filled f shell, and may change this gap markedly.", "Coordinates of k are in the reciprocal axes of the conventional cell.", "The remaining notes are on the crystal's structure and ground state.", "A partly filled 5f shell has several states in r²SCAN, and a calculation can end in one that is up to 0.1 eV per atom above the lowest, with another gap and another ranking of the magnetic orders. An order of the 5f electrons can distort a crystal far more here than it really does: in our tests it strained a cubic one by 3.5%.", "The ground state's moments on neptunium are the spins alone, without the orbital moments that spin–orbit coupling brings. The real moments on neptunium, and their order, may be quite different, or they may vanish.", "r²SCAN puts the filled 5f levels of neptunium too high and the empty ones too low, so the real gap may be much wider than r²SCAN's, as it was by 1.5 to 2 eV in our tests of three dioxides.", "The ground state's two gaps alone don't show whether spin–orbit coupling has inverted the bands.", "r²SCAN can choose the wrong magnetic order, or give one to a crystal that really has none."], "caution": "The crystal's structure or ground state is in some doubt; see the notes after the results.", "structure": {"cell": {"a": 12.407, "b": 7.891, "c": 7.289, "beta": 120.33}, "sites": [["K", "4i", 0.3209, 0, 0.4975], ["Ni", "2a", 0, 0, 0], ["Np", "2c", 0, 0, 0.5], ["Np", "4e", 0.25, 0.25, 0], ["O", "4i", 0.0601, 0, 0.3102], ["O", "4i", 0.3191, 0, 0.0736], ["O", "8j", 0.1266, 0.1825, 0.0592], ["O", "8j", 0.1356, 0.1957, 0.6804]], "relaxed_in": "r²SCAN", "starting_structure": "a calculated one from the Alexandria database"}, "values": {"band_gap_eV": 2.72, "gap_type": "indirect", "valence_top_at": "zone-boundary point k = (0.5, 0.5, −0.5)", "conduction_bottom_at": "zone-boundary point k = (1, 0, −0.5)", "least_direct_gap_eV": 2.82, "least_direct_gap_at": "zone-boundary point k = (0.5, 0.5, −0.5)", "band_gap_with_spin_orbit_eV": null}, "ground_state": {"method": "r²SCAN", "program": "dft", "energy_above_hull_meV_per_atom": 83, "band_gap_eV": 0.66, "band_gap_with_spin_orbit_eV": 0.43, "magnetic_order": "ferromagnetic"}, "notes_on_the_results": {"notes": ["Both edges belong to the majority spin.", "The remaining notes are on the crystal's structure and ground state.", "The crystal's relaxation moved far from the starting structure.", "The crystal's relaxation began in space group R-3m with 18 atoms in the primitive cell, and didn't keep that symmetry."]}, "run_times": {"this_property": ["HSE06 single point with band energies, 2 runs (18 atoms, 3×3×3 k-mesh, bands at 6 k-points, spin-polarised): 3.9 to 5.2 min each on 16 vCPUs (AMD EPYC).", "PBEsol+U single point, 2 runs (18 atoms, 2×2×2 k-mesh, spin-polarised): 39 to 45 s each on 4 vCPUs (Intel Xeon).", "PBEsol+U search for the lowest filling of the orbitals (18 atoms, 2×2×2 k-mesh, spin-polarised, light settings): 3.5 min on 4 vCPUs (Intel Xeon).", "Together these used 2.8 vCPU-hours."]}}